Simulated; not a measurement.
{"formula": "Zn3GaAl3", "space_group": "P6_3/m", "property": "Bader charges", "method": {"name": "r²SCAN, with Bader's analysis of the density", "program": "our DFT code", "known_error": "In our tests on over 100 crystals, our DFT code's and VASP's mean charges of an element differed by 0.01 e in the median, and by about 0.3 e at most, in perchlorates, where our DFT code's match a calculation with all the electrons."}, "notes": ["A Bader charge is not an oxidation state: in a salt it's usually smaller, and in an alloy it also counts how the atoms share the space.", "Our own script averages the atoms' charges, and gives any maximum of the density on a bond between two like atoms of a non-metal or metalloid to those atoms.", "Electrons between the atoms, as in an electride, count as an atom's unless the density has a maximum there."], "structure": {"cell": {"a": 7.338, "c": 4.695}, "sites": [["Zn", "6h", 0.0405, 0.2318, 0.25], ["Ga", "2c", "1/3", "2/3", 0.25], ["Al", "6h", 0.4706, 0.3771, 0.25]], "relaxed_in": "r²SCAN", "starting_structure": "a calculated one from the Alexandria database"}, "values": {"mean_charges_e": {"Zn": -0.26, "Ga": -0.66, "Al": 0.48}, "mean_basin_volumes_Å3": {"Zn": 16.0, "Ga": 19.1, "Al": 14.1}}, "ground_state": {"method": "r²SCAN", "program": "our DFT code", "energy_above_hull_meV_per_atom": 100, "magnetic_order": "none"}, "run_times": {"this_property": ["Our DFT code, r²SCAN single point with Bader charges (14 atoms, 539 k-points): 11 s on 16 vCPUs (AMD EPYC)."]}}